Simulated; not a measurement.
{"formula": "BiSeI", "space_group": "Pnma", "property": "the gap in a hybrid made for molecules, with unscreened exchange at long range", "method": {"name": "a long-range corrected hybrid, starting from the crystal as relaxed in r²SCAN+rVV10", "program": "dft", "settings": {"hybrid": "LC-wPBE"}, "run_in": "LC-ωPBE", "as_run": ["The DFT code calculated the crystal as relaxed in r²SCAN+rVV10, with no atom moved, in LC-ωPBE, which has no exact exchange at short range and 100% at long range, on PBE."], "in_general": "CAM-B3LYP (Yanai et al., 2004) and LC-ωPBE (Vydrov and Scuseria, 2006) lack a crystal's screening. Spin–orbit coupling and zero-point motion are left out. Allowing for those, in our tests CAM-B3LYP's gaps were 1 to 3 eV too wide in semiconductors and main-group oxides, and LC-ωPBE's 4 to 5, reaching 5 and 7 with partly filled d shells. CAM-B3LYP was within about 1 eV in alkali halides and alkaline-earth fluorides. The DFT code gives the levels and the moments. Our own scripts find the band edges, taking levels between the k-mesh's points from a like hybrid of shorter range.", "caveats": ["Spin–orbit coupling, which is left out, may narrow this gap. In our tests on 266 insulators with bismuth, pooled over methods from PBE and r²SCAN to hybrids and G₀W₀, it took 0.45 eV off the gap in the median, and up to 1.7."]}, "notes": ["The DFT code calculated the crystal as relaxed in r²SCAN+rVV10, with no atom moved, in LC-ωPBE, which has no exact exchange at short range and 100% at long range, on PBE."], "values": {"band_gap_by_LC-ωPBE_in_eV": 6.39}, "structure": {"cell": {"a": 8.795, "b": 4.226, "c": 10.663}, "sites": [["Bi", "4c", 0.1256, 0.25, 0.1285], ["Se", "4c", 0.3313, 0.25, 0.4511], ["I", "4c", 0.0152, 0.25, 0.6735]], "relaxed_in": "r²SCAN+rVV10", "starting_structure": "a measured one from the Crystallography Open Database"}, "notes_on_the_results": {"notes": ["Band gap (LC-ωPBE): 6.39 eV, indirect, from a point near k = (0.01, 0, 0.42) to a point near k = (0.3, 0.01, 0.38). At their nearest, the two edges' k-points lie 0.21 Å⁻¹ apart. The least direct gap is 6.48 eV, at a point near k = (0.28, 0, 0.36). Spin–orbit coupling, which is left out, may narrow this gap. In our tests on 266 insulators with bismuth, pooled over methods from PBE and r²SCAN to hybrids and G₀W₀, it took 0.45 eV off the gap in the median, and up to 1.7. r²SCAN+rVV10's own gap is 1.81 eV, and its least direct gap is 1.84 eV. Here k is in the reciprocal axes of the conventional cell."]}, "run_times": {"this_calculation": ["LC-ωPBE single point (12 atoms, 32 k-points): 87 s on 16 vCPUs (AMD EPYC).", "The DFT code, double-range-separated hybrid single point with band energies (12 atoms, 32 k-points, bands at 4 k-points): 3.0 min on 16 vCPUs (AMD EPYC).", "Together these used 70 vCPU-minutes."]}}